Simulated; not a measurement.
{"formula": "HfSiO4", "space_group": "I4_1/amd", "property": "a dopant's or impurity's charge states, levels and formation energy", "of": {"defect": "Pt on Hf's site"}, "series": ["Guests on Hf's site in HfSiO4 (I4_1/amd)", "Pt on Hf's site in different crystals"], "results": {"r²SCAN": {"method": {"name": "r²SCAN supercell at one k-point, searched from several starting structures in PBEsol, corrected for its size, and set against HSE06's band edges, with the energies of the states that are stable or nearly so from a larger supercell of 252 atoms", "program": "VASP 6.6.1 for the supercells and the alignment of the band edges, and our DFT code for the host's permittivities, gap in HSE06 and competing phases, with our own scripts for the search, the relaxations and the size correction", "known_error": "As it's run here, against 33 measured levels of 4d and 5d metals on a site (21 in Si or Ge), this method was 0.18 eV off on average, or 14% of the gap (35% at worst), and mostly too high, where guessing mid-gap is 26% off. Any that it didn't find in the gap (5) count as at its edge. That passed our mark. The tests of the method as it's run here weren't blind: the calculation, and our rules for which values count, were refined after results on those cases had been seen, though nothing was fitted to them. Localised holes have come out as much as 0.8 eV too deep, which for Zn in Ga₂O₃ was 108% of the measured depth. Formation energies were checked only for 8 interstitial 3d metals in Si, and were 0.43 eV (16%) from measured ones on average, and mostly too low.", "formation_energies": "They are VASP's, all lowered by 0.24 eV, which is our DFT code's difference from it on single points at a charge of −1, each with its own elements. That is because VASP's PAW files here are lighter. At a charge of −4 the shifted energy still lies about 0.12 eV below our DFT code's."}, "values": {"host_band_gap_in_HSE06_eV": 7.25, "stable_charges": [1, 0, -1, -2, -4], "further_charges_may_be_stable": true, "transition_levels": [{"charges": "+1/0", "rests_on": "the carrier's orbital in the distorted cell without it, which avoids self-interaction", "above_valence_band_eV": 1.16, "below_conduction_band_eV": 6.08, "kind": "hole localised at the defect"}, {"charges": "0/-1", "above_valence_band_eV": 2.89, "below_conduction_band_eV": 4.36}, {"charges": "-1/-2", "above_valence_band_eV": 4.03, "below_conduction_band_eV": 3.22}, {"charges": "-2/-4", "above_valence_band_eV": 5.52, "below_conduction_band_eV": 1.72}], "formation_energy_with_fermi_level_at_valence_band_top_eV": {"+2": 3.21, "+1": 2.56, "0": 3.72, "-1": 6.61, "-2": 10.63, "-3": 16.23, "-4": 21.68}, "formation_energy_with_fermi_level_in_mid_gap_eV": 2.99, "growth_for_these_energies": {"favours_the_defect": "most", "chemical_potentials_from_elements_at_0_K_eV": {"Pt": 0.0, "Hf": -9.45}, "in_equilibrium_with": ["O₂ gas at 1000 K and 1 bar", "elemental Pt", "solid SiO₂ from the Materials Project"]}, "unpaired_electrons": {"+1": 1, "0": 0, "-1": 1, "-2": 0, "-4": 0}, "capture_of_a_carrier": {"charge_before": -2, "captures": "hole", "zero_phonon_line_eV": 4.03, "relaxation_energy_eV": 1.08, "mean_phonon_energy_meV": 62, "huang_rhys_factor": null, "classical_barrier_to_nonradiative_capture_eV": 2.0, "emission_peak_if_radiative_eV": 2.94, "emission_width_at_300_K_eV": 0.67}}, "bader_charges": {"method": "Bader's partition of r²SCAN's density in our DFT code, on VASP's structures and spins, in units of e. They are usually much smaller than formal charges.", "by_the_cell's_charge": {"0": {"guest": 1.74, "atom_that_it_replaces": 2.81, "nearest_neighbours": [{"element": "O", "count": 6, "mean_charge": -1.36, "in_the_perfect_crystal": -1.53}]}, "−1": {"guest": 1.47, "atom_that_it_replaces": 2.81, "nearest_neighbours": [{"element": "O", "count": 6, "mean_charge": -1.43, "in_the_perfect_crystal": -1.53}]}, "−2": {"guest": 1.07, "atom_that_it_replaces": 2.81, "nearest_neighbours": [{"element": "O", "count": 4, "mean_charge": -1.44, "in_the_perfect_crystal": -1.53}]}, "−4": {"guest": -0.21, "atom_that_it_replaces": 2.81, "nearest_neighbours": [{"element": "Si", "count": 2, "mean_charge": 3.25, "in_the_perfect_crystal": 3.32}, {"element": "O", "count": 2, "mean_charge": -1.37, "in_the_perfect_crystal": -1.53}]}}}, "second_code": {"method": "Our DFT code repeated the stable states in r²SCAN as single points on VASP's structures and spins, with its own PAW files and its own energies of the elements. It then searched each for a lower electronic state, with the spin free and the atoms held. The structures, the band edges, any change in a larger supercell and any hydrogen-like estimate are taken from the first calculation, so those aren't checked. For a localised carrier only the closed shell at its structure was repeated, since its energy is taken from that.", "levels_above_valence_band": {"(+1/0)": {"VASP_eV": 1.16, "dft_eV": 1.18, "difference_as_percent_of_the_gap": 0.2}, "(0/−1)": {"VASP_eV": 2.89, "dft_eV": 2.97, "difference_as_percent_of_the_gap": 1.1}, "(−1/−2)": {"VASP_eV": 4.03, "dft_eV": 4.09, "difference_as_percent_of_the_gap": 0.9}, "(−2/−4)": {"VASP_eV": 5.52, "dft_eV": 5.55, "difference_as_percent_of_the_gap": 0.4}}, "formation_energy_from_the_elements_in_mid_gap": {"VASP_eV": 12.67, "dft_eV": 12.44, "difference_as_percent": -1.9}, "search_by_charge": {"0": "It found no state more than 0.05 eV lower.", "−1": "It found no state more than 0.05 eV lower.", "−2": "It found no state more than 0.05 eV lower.", "−4": "It found no state more than 0.05 eV lower."}}, "g0w0": {"method": "Our DFT code ran G₀W₀ from r²SCAN, without spin–orbit coupling, on the host's own cell, with a k-mesh of 3×3×3, and on the defect's closed shells, with the supercell's 96 sites and one k-point. A closed shell's quasiparticle gives the level with the atoms held, and our own code corrects that for the cell's size, taking its charge as a point. VASP's energy of the relaxation that follows is added where an electron leaves, and subtracted where one arrives. A level that takes several electrons at once is the mean of its steps. These levels weren't converged in the cell's size or checked against measurements, and a d or f level can depend strongly on the functional from which G₀W₀ starts.", "host's_gap_eV": 8.12, "levels": {"(0/−1)": {"r²SCAN's_level_as_percent_of_HSE06's_gap": 40, "G₀W₀'s_level_above_its_valence_band_eV": 3.08, "as_percent_of_its_gap": 38, "steps": [{"from_charge": 0, "to_charge": -1, "G₀W₀'s_level_with_the_atoms_held_eV": 4.38, "r²SCAN's_relaxation_energy_eV": 1.29, "change_in_a_larger_supercell_eV": -0.01}]}, "(−1/−2)": {"r²SCAN's_level_as_percent_of_HSE06's_gap": 56, "G₀W₀'s_level_above_its_valence_band_eV": 4.34, "as_percent_of_its_gap": 54, "steps": [{"from_charge": -2, "to_charge": -1, "G₀W₀'s_level_with_the_atoms_held_eV": 3.3, "r²SCAN's_relaxation_energy_eV": 1.08, "change_in_a_larger_supercell_eV": -0.04}]}, "(−2/−4)": {"r²SCAN's_level_as_percent_of_HSE06's_gap": 76, "G₀W₀'s_level_above_its_valence_band_eV": 5.84, "as_percent_of_its_gap": 72, "steps": [{"from_charge": -2, "to_charge": -3, "G₀W₀'s_level_with_the_atoms_held_eV": 6.97, "r²SCAN's_relaxation_energy_eV": 1.13, "change_in_a_larger_supercell_eV": 0.02}, {"from_charge": -4, "to_charge": -3, "G₀W₀'s_level_with_the_atoms_held_eV": 3.69, "change_in_a_larger_supercell_eV": 0.03}]}}}}, "HSE06": {"method": {"name": "HSE06 supercell at one k-point, with the atoms relaxed from where r²SCAN left them after a search in PBEsol, and corrected for its size, with r²SCAN's changes of energy in a larger supercell of 252 atoms", "program": "Our DFT code, after the semilocal runs in VASP 6.6.1, with our own scripts for the search, the relaxations and the size correction", "known_error": "As it's run here, against 33 measured levels of 4d and 5d metals on a site (21 in Si or Ge), this method was 0.12 eV off on average, or 10% of the gap (32% at worst), and mostly too high, where guessing mid-gap is 26% off. Any that it didn't find in the gap (6) count as at its edge. That passed our mark. The tests of the method as it's run here weren't blind: the calculation, and our rules for which values count, were refined after results on those cases had been seen, though nothing was fitted to them. It usually binds a localised hole less deeply than the study in r²SCAN does."}, "values": {"host_band_gap_eV": 7.25, "stable_charges": [2, 1, 0, -1, -2, -4], "further_charges_may_be_stable": true, "transition_levels": [{"charges": "+2/+1", "above_valence_band_eV": 0.18, "below_conduction_band_eV": 7.06}, {"charges": "+1/0", "above_valence_band_eV": 0.7, "below_conduction_band_eV": 6.55}, {"charges": "0/-1", "above_valence_band_eV": 2.87, "below_conduction_band_eV": 4.38}, {"charges": "-1/-2", "above_valence_band_eV": 3.98, "below_conduction_band_eV": 3.27}, {"charges": "-2/-4", "above_valence_band_eV": 5.69, "below_conduction_band_eV": 1.56}], "capture_of_a_carrier": {"charge_before": -2, "captures": "hole", "zero_phonon_line_eV": 3.98, "relaxation_energy_eV": 1.18, "mean_phonon_energy_meV": 62, "huang_rhys_factor": null, "classical_barrier_to_nonradiative_capture_eV": 1.65, "emission_peak_if_radiative_eV": 2.79, "emission_width_at_300_K_eV": 0.7}}, "second_code": {"method": "For a random sample, VASP repeated this study in HSE06 with its own PAW files, from the same structures of r²SCAN's, which it relaxed. It shares the host's gap, the step from the supercell's k-point to the valence-band top, the permittivity and r²SCAN's changes in a larger supercell. It tried only the spins that r²SCAN had, and made no search for a lower state.", "levels_above_valence_band": {"(+2/+1)": {"dft_eV": 0.18, "VASP_eV": 0.09, "difference_as_percent_of_the_gap": -1.2}, "(+1/0)": {"dft_eV": 0.7, "VASP_eV": 0.67, "difference_as_percent_of_the_gap": -0.3}, "(0/−1)": {"dft_eV": 2.87, "VASP_eV": 2.76, "difference_as_percent_of_the_gap": -1.5}, "(−1/−2)": {"dft_eV": 3.98, "VASP_eV": 3.9, "difference_as_percent_of_the_gap": -1.1}}, "differences": "The charges that come out stable in the supercell, before any doubt of them, are +2, +1, 0, −1, −2, −4 in our DFT code, but +2, +1, 0, −1, −2, −3, −4 in VASP.", "formation_energy_from_the_elements_in_mid_gap": {"dft_eV": 12.21, "VASP_eV": 12.35, "difference_as_percent": 1.2}}}, "DD-RSH-CAM": {"method": {"name": "DD-RSH-CAM supercell at one k-point, with the atoms relaxed from where r²SCAN left them after a search in PBEsol, and corrected for its size, with r²SCAN's changes of energy in a larger supercell of 252 atoms", "program": "Our DFT code, after the semilocal runs in VASP 6.6.1, with our own scripts for the search, the relaxations and the size correction", "known_error": "As it's run here, against 31 measured levels of 4d and 5d metals on a site (21 in Si or Ge), this method was 0.17 eV off on average, or 13% of the gap (32% at worst), and mostly too high, where guessing mid-gap is 25% off. Any that it didn't find in the gap (6) count as at its edge. That passed our mark. It gave no value for 2 more. The tests of the method as it's run here weren't blind: the calculation, and our rules for which values count, were refined after results on those cases had been seen, though nothing was fitted to them. Localised holes have come out over 1 eV too deep, which for Li in MgO is over 150% of the measured depth."}, "values": {"host_band_gap_eV": 8.89, "stable_charges": [2, 1, 0, -1, -2, -3, -4], "further_charges_may_be_stable": true, "transition_levels": [{"charges": "+2/+1", "above_valence_band_eV": 1.12, "below_conduction_band_eV": 7.77}, {"charges": "+1/0", "above_valence_band_eV": 1.91, "below_conduction_band_eV": 6.98}, {"charges": "0/-1", "above_valence_band_eV": 3.57, "below_conduction_band_eV": 5.32}, {"charges": "-1/-2", "above_valence_band_eV": 4.99, "below_conduction_band_eV": 3.91}, {"charges": "-2/-3", "above_valence_band_eV": 6.45, "below_conduction_band_eV": 2.44}, {"charges": "-3/-4", "above_valence_band_eV": 7.27, "below_conduction_band_eV": 1.63}], "capture_of_a_carrier": {"charge_before": -2, "captures": "hole", "zero_phonon_line_eV": 4.99, "relaxation_energy_eV": 1.33, "mean_phonon_energy_meV": null, "huang_rhys_factor": null, "classical_barrier_to_nonradiative_capture_eV": null, "emission_peak_if_radiative_eV": 3.66, "emission_width_at_300_K_eV": null}}, "second_code": {"method": "For a random sample, VASP repeated this study in DD-RSH-CAM with its own PAW files, from the same structures of r²SCAN's, which it relaxed. It shares the host's gap, the step from the supercell's k-point to the valence-band top, the permittivity and r²SCAN's changes in a larger supercell. It tried only the spins that r²SCAN had, and made no search for a lower state.", "levels_above_valence_band": {"(+2/+1)": {"dft_eV": 1.12, "VASP_eV": 1.06, "difference_as_percent_of_the_gap": -0.7}, "(+1/0)": {"dft_eV": 1.92, "VASP_eV": 1.92, "difference_as_percent_of_the_gap": 0.0}, "(0/−1)": {"dft_eV": 3.57, "VASP_eV": 3.4, "difference_as_percent_of_the_gap": -1.9}, "(−1/−2)": {"dft_eV": 4.99, "VASP_eV": 4.83, "difference_as_percent_of_the_gap": -1.8}, "(−2/−3)": {"dft_eV": 6.45, "VASP_eV": 6.29, "difference_as_percent_of_the_gap": -1.8}, "(−3/−4)": {"dft_eV": 7.26, "VASP_eV": 7.24, "difference_as_percent_of_the_gap": -0.3}}}}}, "formation_energy_from_the_elements_in_mid_gap": {"about": "The guest comes from its element at 0 K, and any atom that it replaces returns to its own, so no compound limits their chemical potentials. The Fermi level is in the middle of HSE06's gap, and each method has its own lowest charge there. The elements have r²SCAN's structures and magnetic orders in each method, but for weak moments and moves worth under 0.05 eV, and any change that r²SCAN found in a larger supercell is added in each. Unless it's noted otherwise, the r²SCAN and rev-vdW-DF2 values are VASP's, shifted by our DFT code's difference from it on single points in r²SCAN. The HSE06 value comes from the same code and supercells as its levels, with no dispersion forces. The rev-vdW-DF2 value comes from single points in VASP on r²SCAN's structures and spins, at each charge within 0.5 eV of the lowest in r²SCAN. HSE06's and rev-vdW-DF2's formation energies haven't been checked against measurements. HSE06's value rests on elemental Hf and Pt, and a hybrid is poorly suited to a metal with partly filled d bands. The shift of VASP's values is 0.24 eV downwards.", "r²SCAN": {"program": "VASP, shifted towards our DFT code", "charge": -1, "energy_eV": 12.44}, "HSE06": {"program": "our DFT code", "charge": -1, "energy_eV": 12.21, "by_charge_with_fermi_level_at_valence_band_top_eV": {"+2": 12.09, "+1": 12.27, "0": 12.97, "−1": 15.84, "−2": 19.81, "−4": 31.19}}, "rev-vdW-DF2": {"program": "VASP, shifted towards our DFT code", "charge": -1, "energy_eV": 12.13}, "agreement": {"on_the_sign": "they agree", "spread_eV": 0.31, "spread_as_percent_of_the_mean_size": 3}}, "explaining_quantities": {"about": "These are for the first supercell, and the charges that came out stable, except those whose energy is only an estimate. Each functional relaxes from the last one's structure, and stops once it's predicted to gain under 8 meV more (16 in r²SCAN, after its first step), so distances may be a few hundredths of an Å off its own minimum, or still the last one's. One k-point can split bonds that should be equal, by as much as 6% for a soft centre in a narrow gap, and so a splitting of that size doesn't show a real distortion. A guest's move off its site may be false too. Orbitals are Kohn–Sham ones at the supercell's one k-point, which misses the band edges, and count from that functional's own valence-band top with no correction for the cell's charge, so they aren't transition levels. The nearest atoms needn't all be bonded.", "host_band_edges_on_r²SCAN's_structure_with_the_mean_potentials_aligned": {"r²SCAN": {"valence_band_top_eV": 0.0, "conduction_band_bottom_eV": 5.95}, "HSE06": {"valence_band_top_eV": -0.82, "conduction_band_bottom_eV": 6.43}}, "host_static_permittivity_in_r²SCAN_principal_values": [11.6, 11.6, 11.6], "r²SCAN": {"moments_and_shares": "within VASP's atomic spheres", "nearest_atoms_of_the_replaced_atom_Å": {"O": [2.11, 2.11, 2.11, 2.11, 2.26, 2.26, 2.26, 2.26]}, "by_charge": {"+1": {"nearest_atoms_Å": {"O": [1.99, 1.99, 2.02, 2.04, 2.15, 2.15, 2.82], "Si": [2.67]}, "guest_off_its_site_Å": 0.43, "largest_move_of_a_host_atom_Å": 0.24, "percent_of_the_trapped_carrier_on_the_guest": 4}, "0": {"nearest_atoms_Å": {"O": [1.99, 1.99, 2.03, 2.03, 2.17, 2.17, 2.87], "Si": [2.66]}, "guest_off_its_site_Å": 0.45, "largest_move_of_a_host_atom_Å": 0.22, "the_cell's_moment_μB": 0, "highest_filled_orbital": {"eV": 0.26, "percent_on_the_guest": 35}, "lowest_empty_orbital": {"eV": 2.29, "percent_on_the_guest": 58}}, "-1": {"nearest_atoms_Å": {"O": [2.04, 2.04, 2.14, 2.15, 2.21, 2.31, 2.82], "Si": [2.73]}, "guest_off_its_site_Å": 0.36, "largest_move_of_a_host_atom_Å": 0.29, "the_cell's_moment_μB": 1, "moment_on_the_guest_μB": 0.66, "highest_filled_orbital": {"eV": 1.65, "percent_on_the_guest": 57}, "lowest_empty_orbital": {"eV": 3.13, "percent_on_the_guest": 69}}, "-2": {"nearest_atoms_Å": {"O": [2.1, 2.11, 2.11, 2.11, 2.64, 2.65, 2.65, 2.65]}, "guest_off_its_site_Å": 0.0, "largest_move_of_a_host_atom_Å": 0.39, "the_cell's_moment_μB": 0, "highest_filled_orbital": {"eV": 2.88, "percent_on_the_guest": 79}, "lowest_empty_orbital": {"eV": 4.16, "percent_on_the_guest": 70}}, "-4": {"nearest_atoms_Å": {"O": [2.03, 2.41, 2.78, 3.02], "Si": [2.33, 2.34], "Hf": [2.92]}, "guest_off_its_site_Å": 1.51, "largest_move_of_a_host_atom_Å": 0.72, "the_cell's_moment_μB": 0, "highest_filled_orbital": {"eV": 2.36, "percent_on_the_guest": 66}, "lowest_empty_orbital": {"eV": 5.95, "percent_on_the_guest": 0}}}}, "HSE06": {"moments_and_shares": "Hirshfeld's and Voronoi's, in our DFT code", "nearest_atoms_of_the_replaced_atom_Å": {"O": [2.12, 2.12, 2.12, 2.12, 2.26, 2.26, 2.26, 2.26]}, "by_charge": {"+2": {"nearest_atoms_Å": {"O": [1.93, 1.97, 2.0, 2.04, 2.06, 2.12, 2.55], "Si": [2.71]}, "guest_off_its_site_Å": 0.48, "largest_move_of_a_host_atom_Å": 1.05, "the_cell's_moment_μB": 0, "highest_filled_orbital": {"eV": 0.2, "percent_on_the_guest": 27}, "lowest_empty_orbital": {"eV": 4.26, "percent_on_the_guest": 50}}, "+1": {"nearest_atoms_Å": {"O": [2.01, 2.02, 2.15, 2.15, 2.83], "Si": [2.65]}, "guest_off_its_site_Å": 0.44, "largest_move_of_a_host_atom_Å": 0.22, "the_cell's_moment_μB": 1, "moment_on_the_guest_μB": 0.04, "highest_filled_orbital": {"eV": 0.15, "percent_on_the_guest": 24}, "lowest_empty_orbital": {"eV": 1.57, "percent_on_the_guest": 4}}, "0": {"nearest_atoms_Å": {"O": [2.01, 2.01, 2.17, 2.17, 2.89], "Si": [2.65]}, "guest_off_its_site_Å": 0.47, "largest_move_of_a_host_atom_Å": 0.22, "the_cell's_moment_μB": 0, "highest_filled_orbital": {"eV": 0.26, "percent_on_the_guest": 2}, "lowest_empty_orbital": {"eV": 3.8, "percent_on_the_guest": 52}}, "-1": {"nearest_atoms_Å": {"O": [2.03, 2.03, 2.1, 2.12, 2.19, 2.35, 2.83], "Si": [2.71]}, "guest_off_its_site_Å": 0.39, "largest_move_of_a_host_atom_Å": 0.29, "the_cell's_moment_μB": 1, "moment_on_the_guest_μB": 0.67, "highest_filled_orbital": {"eV": 1.71, "percent_on_the_guest": 48}, "lowest_empty_orbital": {"eV": 4.62, "percent_on_the_guest": 62}}, "-2": {"nearest_atoms_Å": {"O": [2.63, 2.63, 2.63, 2.64]}, "guest_off_its_site_Å": 0.0, "largest_move_of_a_host_atom_Å": 0.38, "the_cell's_moment_μB": 0, "highest_filled_orbital": {"eV": 2.88, "percent_on_the_guest": 68}, "lowest_empty_orbital": {"eV": 5.91, "percent_on_the_guest": 62}}, "-4": {"nearest_atoms_Å": {"O": [2.01, 2.42, 2.77, 3.0], "Si": [2.32, 2.34], "Hf": [2.91]}, "guest_off_its_site_Å": 1.52, "largest_move_of_a_host_atom_Å": 0.7, "the_cell's_moment_μB": 0, "highest_filled_orbital": {"eV": 2.71, "percent_on_the_guest": 55}, "lowest_empty_orbital": {"eV": 7.23, "percent_on_the_guest": 0}}}}, "DD-RSH-CAM": {"moments_and_shares": "Hirshfeld's and Voronoi's, in our DFT code", "nearest_atoms_of_the_replaced_atom_Å": {"O": [2.13, 2.13, 2.13, 2.13, 2.26, 2.26, 2.26, 2.26]}, "by_charge": {"+2": {"nearest_atoms_Å": {"O": [1.92, 1.97, 1.99, 2.04, 2.04, 2.12, 2.55], "Si": [2.7]}, "guest_off_its_site_Å": 0.48, "largest_move_of_a_host_atom_Å": 1.05, "the_cell's_moment_μB": 0, "highest_filled_orbital": {"eV": 0.09, "percent_on_the_guest": 18}, "lowest_empty_orbital": {"eV": 6.01, "percent_on_the_guest": 51}}, "+1": {"nearest_atoms_Å": {"O": [1.99, 2.01, 2.16, 2.16, 2.84], "Si": [2.64]}, "guest_off_its_site_Å": 0.47, "largest_move_of_a_host_atom_Å": 0.25, "the_cell's_moment_μB": 1, "moment_on_the_guest_μB": 0.01, "highest_filled_orbital": {"eV": 0.07, "percent_on_the_guest": 15}, "lowest_empty_orbital": {"eV": 4.11, "percent_on_the_guest": 2}}, "0": {"nearest_atoms_Å": {"O": [2.0, 2.0, 2.18, 2.18, 2.89], "Si": [2.64]}, "guest_off_its_site_Å": 0.48, "largest_move_of_a_host_atom_Å": 0.22, "the_cell's_moment_μB": 0, "highest_filled_orbital": {"eV": 0.25, "percent_on_the_guest": 1}, "lowest_empty_orbital": {"eV": 5.55, "percent_on_the_guest": 53}}, "-1": {"nearest_atoms_Å": {"O": [2.03, 2.03, 2.06, 2.17, 2.45, 2.84], "Si": [2.7]}, "guest_off_its_site_Å": 0.42, "largest_move_of_a_host_atom_Å": 0.32, "the_cell's_moment_μB": 1, "moment_on_the_guest_μB": 0.7, "highest_filled_orbital": {"eV": 1.48, "percent_on_the_guest": 44}, "lowest_empty_orbital": {"eV": 6.53, "percent_on_the_guest": 64}}, "-2": {"nearest_atoms_Å": {"O": [2.11, 2.11, 2.11, 2.11, 2.62, 2.62, 2.62, 2.62]}, "guest_off_its_site_Å": 0.0, "largest_move_of_a_host_atom_Å": 0.37, "the_cell's_moment_μB": 0, "highest_filled_orbital": {"eV": 2.85, "percent_on_the_guest": 68}, "lowest_empty_orbital": {"eV": 7.68, "percent_on_the_guest": 64}}, "-3": {"nearest_atoms_Å": {"O": [2.24, 2.24, 2.25, 2.26, 2.63, 2.64, 2.65, 2.65]}, "guest_off_its_site_Å": 0.01, "largest_move_of_a_host_atom_Å": 0.4, "the_cell's_moment_μB": 1, "moment_on_the_guest_μB": 0.85, "highest_filled_orbital": {"eV": 4.53, "percent_on_the_guest": 77}, "lowest_empty_orbital": {"eV": 8.84, "percent_on_the_guest": 0}}, "-4": {"nearest_atoms_Å": {"O": [2.01, 2.45, 2.75, 3.01], "Si": [2.34, 2.36], "Hf": [2.92]}, "guest_off_its_site_Å": 1.52, "largest_move_of_a_host_atom_Å": 0.69, "the_cell's_moment_μB": 0, "highest_filled_orbital": {"eV": 3.21, "percent_on_the_guest": 56}, "lowest_empty_orbital": {"eV": 8.86, "percent_on_the_guest": 0}}}}}, "structure": {"host": {"relaxed_in": "r²SCAN", "relaxed_by": "our DFT code", "origin_choice": 2, "cell": {"a": 6.581, "c": 5.971}, "sites": [["Hf", "4a", 0, 0.75, 0.125], ["Si", "4b", 0, 0.25, 0.375], ["O", "16h", 0, 0.0654, 0.1948]], "starting_structure": "a measured one from the Crystallography Open Database"}, "defect_in_r²SCAN": {"supercell_vectors_Å": [[6.581, -6.581, 5.971], [6.581, 6.581, 5.971], [-6.581, -6.581, 5.971]], "the_16_nearest_atoms_from_the_guest_by_charge_Å": {"+1": [["O", 1.24, 0.01, 1.56], ["O", -1.23, 0.01, 1.56], ["O", 0.0, -2.02, -0.01], ["O", 0.0, 2.04, -0.05], ["O", -1.98, 0.01, -0.83], ["O", 1.98, 0.01, -0.83], ["Si", 0.0, 0.01, 2.67], ["O", 0.0, -1.31, -2.49], ["O", -0.01, 1.3, -2.56], ["Si", 0.0, -3.25, 1.08], ["Si", 0.0, 3.26, 1.07], ["Si", 0.0, -0.08, -3.48], ["Hf", -3.35, 0.01, 1.05], ["Hf", 3.35, 0.01, 1.05], ["Si", -3.2, 0.0, -1.92], ["Si", 3.2, 0.0, -1.93]], "0": [["O", 1.23, 0.0, 1.56], ["O", -1.24, 0.0, 1.56], ["O", 0.0, -2.03, -0.02], ["O", 0.0, 2.03, -0.02], ["O", 2.0, 0.0, -0.83], ["O", -2.0, 0.0, -0.83], ["Si", 0.0, 0.0, 2.66], ["O", 0.0, -1.33, -2.55], ["O", 0.0, 1.33, -2.55], ["Si", 0.0, 0.0, -3.43], ["Si", 0.0, -3.27, 1.06], ["Si", 0.0, 3.27, 1.06], ["Hf", 3.35, 0.0, 1.03], ["Hf", -3.35, 0.0, 1.03], ["Si", 3.2, 0.0, -1.94], ["Si", -3.21, 0.0, -1.94]], "-1": [["O", 0.03, -2.04, 0.03], ["O", 0.03, 2.04, 0.03], ["O", 1.32, 0.0, 1.69], ["O", -2.02, 0.0, -0.72], ["O", -1.28, 0.0, 1.81], ["O", 2.19, 0.0, -0.72], ["Si", 0.06, 0.0, 2.73], ["O", 0.06, -1.33, -2.48], ["O", 0.06, 1.33, -2.48], ["Si", 0.06, 0.0, -3.35], ["Si", 0.05, -3.25, 1.14], ["Si", 0.05, 3.25, 1.14], ["Hf", -3.26, 0.0, 1.14], ["Hf", 3.36, 0.0, 1.11], ["Si", -3.19, 0.0, -1.85], ["Hf", 0.06, -3.24, -1.88]], "-2": [["O", -2.08, 0.0, -0.29], ["O", 0.0, 2.09, 0.3], ["O", 2.09, 0.0, -0.29], ["O", 0.0, -2.09, 0.29], ["O", 0.0, -1.38, -2.25], ["O", 1.38, -0.01, 2.26], ["O", 0.0, 1.38, -2.26], ["O", -1.38, 0.0, 2.26], ["Si", 0.0, 0.0, -3.04], ["Si", 0.0, 0.0, 3.05], ["Si", -3.23, 0.0, -1.46], ["Si", 0.0, -3.23, 1.46], ["Si", 3.24, 0.0, -1.46], ["Si", 0.0, 3.23, 1.46], ["Hf", 0.0, -3.26, -1.53], ["Hf", 0.0, 3.26, -1.52]], "-4": [["O", 1.18, -1.34, -0.82], ["O", -0.82, 1.39, 1.23], ["Si", 0.56, -2.2, 0.51], ["Si", 0.62, 1.01, 2.01], ["O", -1.63, 1.12, -1.37], ["O", 2.07, 1.26, 1.37], ["Hf", -2.69, 1.01, 0.48], ["O", -0.66, -2.44, 1.66], ["O", -2.83, -1.1, 0.12], ["O", 0.54, -0.36, -3.12], ["O", 0.54, -0.2, 3.15], ["O", 2.75, 1.03, -1.3], ["O", 0.58, 3.19, -0.61], ["O", -1.47, -2.19, -2.02], ["O", 1.77, -2.3, 1.63], ["Hf", 0.63, -2.28, -2.53]]}}}, "notes": {"on all the methods": ["Charges from +2 to −4 were calculated, in a supercell of 96 atoms whose images lie 11.1 Å apart. There, at one mean-value k-point, away from Γ, VASP relaxed 111 defect structures with PBEsol, and then, with r²SCAN, the best at each charge that the defect held. A relaxation stops, often at its first step in the second functional, once it is predicted to gain under 4 meV more in the first or 8 meV in the second (16 after its first step), and that gain is counted. One that runs out of steps may have up to 50 meV left. The size correction (after Kumagai and Oba) uses a static permittivity of 11.6. Of the structures in PBEsol, 64 began from random distortions, at charges of +1, 0, −1, −2, −3 and −4, and two of these came to no usable end. Where PBEsol left other forms near the best there, the lowest few were relaxed in r²SCAN too. Last, eleven in PBEsol began from the best structure of a nearby charge. That stage, with its finds carried to nearby charges, lowered the first supercell's own state by 0.59 eV at −4. Since the first supercell's size can decide between close structures, one more of them, at a charge of −3, was relaxed in r²SCAN in a larger one too. No clearly lower state came of that.", "An electron that might trap itself beside it wasn't sought.", "Only the nearest neighbours are listed, so longer bonds may be left out.", "Every value leaves out spin–orbit coupling, which in r²SCAN hardly changes the host's gap. It is strong in the 5d shell of Pt, so any level or spin that involves that shell is less sure.", "The host was relaxed with its symmetry kept. On a coarser k-mesh that both codes took, VASP's gap with the supercell's PAW files differs from our DFT code's in HSE06 by −0.108 eV (−1.5%), and in DD-RSH-CAM by −0.195 eV (−2.2%). The conduction-band bottom is set by our DFT code's gap, so depths below it from VASP's cells would change by as much against VASP's own.", "DD-RSH-CAM's share of exact exchange comes from the electronic permittivity in r²SCAN, and wasn't made self-consistent. Fitted to the screening in the random-phase approximation on r²SCAN's bands, its inverse range is 1.49 Å⁻¹.", "The search can still miss a lower structure. In 91 settled defects of a random sample, twelve further random starting structures at each charge that they held lowered the least energy at some Fermi level by over 0.1 eV in 11, in r²SCAN's first supercell. The median of those falls was 0.4 eV (17% of the gap), and the largest 1.9 eV. Counting unstable charges too, 27 of 424 states fell by over 0.1 eV. This record's values include no such further random structures.", "To scale any error here, 0.1 eV is 1.4% of this crystal's gap in HSE06. The tests and other runs of ours that the methods' notes cite mostly used earlier builds of the programs."], "on r²SCAN": ["Aligned by the mean electrostatic potential, HSE06's valence-band top lies 0.82 eV below r²SCAN's, and its conduction-band bottom 0.48 eV above r²SCAN's, whose gap is 5.95 eV with the supercell's settings. Unless it is said below, a deep level stays put while those edges move, so its depth changes by that edge's shift.", "With r²SCAN, VASP also relaxed the states that are stable or nearly so in a larger supercell, of 252 atoms whose images lie 14.5 Å apart, and corrected them likewise. That changed their energies by −0.01 eV at +1, −0.05 eV at +1 with the hole trapped, −0.01 eV at 0, −0.02 eV at −1, −0.06 eV at −2, −0.04 eV at −3 and −0.01 eV at −4. The results include those changes, while the structures and the relaxation that follows a capture are the first cell's. Any other charge takes the change of the nearest one that was repeated without a trapped carrier. Counting from the valence-band top, the first cell alone gave (+1/0) at 1.12 eV; (0/−1) at 2.90 eV; (−1/−2) at 4.07 eV; (−2/−4) at 5.49 eV.", "At the level (+1/0) the hole is localised on a single O (one with 1 Hf and 1 Si neighbours). Its energy is taken from the orbital that it empties, in the distorted cell with that orbital filled, since r²SCAN would spread it out, and moves with the valence-band top from r²SCAN to HSE06. The level (−2/−4) takes more than one electron at once, but there the charge −3 lies 0.08 eV higher, so near that a negative U isn't shown.", "At a charge of 0, it has 6 O at 1.99 to 2.17 Å, where Hf had 8 O at 2.12 to 2.26 Å (of which 2 O are now 2.87 Å away), and lies 0.5 Å off the site. At a charge of −1, with one unpaired electron and 68% of the atoms' spin on one Pt, it has 6 O at 2.04 to 2.31 Å, where Hf had 8 O at 2.12 to 2.26 Å (of which 2 O are now 2.82 Å away), and lies 0.4 Å off the site. At a charge of −2, it has 4 O at 2.11 Å, where Hf had 8 O at 2.12 to 2.26 Å (of which 4 O are now 2.65 Å away). At a charge of +1 the defect has the localised hole. 69% of its orbital is on one O. The O's bond to Si, of 1.59 Å, lengthens by 0.06 Å, and its bond to Hf, of 2.00 Å, lengthens by 0.18 Å.", "At a charge of +2 it or the atoms near it can rearrange, but the best such structure that was found misses being stable by 0.66 eV where it comes nearest: it has 6 O at 1.95 to 2.11 Å, where Hf had 8 O at 2.12 to 2.26 Å (of which 2 O are now 2.56 to 3.05 Å away), and lies 0.5 Å off the site, and one O atom has moved 1.0 Å off its site, and two O have formed a bond of 1.50 Å.", "At a charge of −2 the defect can capture a hole from the valence-band top, which frees 4.03 eV. The atoms then move, by 5.6 amu^½ Å in mass-weighted distance, and give 1.08 eV to phonons, so the emission peaks at 2.94 eV. Of that relaxation, 0.35 eV is the correction for the cell's size, mostly for the ions' polarisation beyond it. The motion and its forces are only those within the cell. By the forces that set off that motion, the phonons' mean energy is 62 meV. That makes the band 0.61 eV wide at half its height in the cold, and 0.67 eV at 300 K. The two states' parabolas cross 2.0 eV up, which is the classical barrier to capture without light. Any error in HSE06's gap passes into these energies. Stiff modes rule the phonons' mean energy, and far softer ones the atoms' motion, so that Huang–Rhys factor can't be trusted. This isn't the light of a transition within Pt's own d or f shells, which wasn't calculated. The hole is taken from its band's edge, though by this method it first traps itself in this crystal, by 0.36 eV, which would lower the zero-phonon line by as much. In our tests of an earlier version of this method in GaN, emission peaks were 0.15 to 0.9 eV too low, or 4 to 26% of its gap.", "At a charge of −4 at least one starting structure didn't settle, or moved atoms too far out for this cell, and is left out. Where Pt has a partly filled d or f shell, its levels are less sure, since r²SCAN misplaces such a shell. The search stops at a charge of −4, though the defect may have room for more electrons. So a level may be missing, and the formation energy too high where the Fermi level is high.", "By this method a hole also traps itself in the perfect crystal, by 0.36 eV, so no more than the rest of its depth binds it to the defect.", "O₂ is taken as no richer than at 1000 K and 1 bar, and all else is at 0 K. With the Fermi level less than 1.93 eV below the conduction-band bottom its energy is below zero, so it would form until it had pushed the Fermi level back.", "The size correction reaches 2.2 eV in the first supercell, so the energy at a charge of −4 is less sure. HSE06 often makes so wide a gap too narrow, by a few tenths of an eV or, in the widest, by over 2 eV, so levels may lie further from one edge or both than is given, and one just inside the true gap may be missed. The edges' error also passes into the formation energies of charged states, and of those with a shallow or localised carrier.", "The chemical potentials rest on energies at 0 K in r²SCAN, by our DFT code, of the elements, the host and any competing phases, each relaxed within its symmetry and searched for lower magnetic states in small cells. Those phases were picked from lists of known and predicted crystals by earlier calculations and learned potentials' estimates, so one may have been missed. Unmeasured cells that seem to be only the host with a little of the guest weren't counted."], "on HSE06": ["Our DFT code then relaxed the perfect cell and eight of the defect's structures in HSE06, on the same lattice. The perfect cell's atoms moved by up to 0.01 Å, which gained 0.07 eV, and the defect's structures were given the same moves beforehand. The valence-band top and the gap of 7.24 eV are HSE06's by our DFT code for the crystal's own cell, whose atoms were relaxed likewise, but on a k-mesh and with its symmetry kept. That hardly changed the gap.", "At each structure's end our DFT code searched for a lower electronic state, with the net spin free. The atoms were held in that search, so it can miss a state that is lower only once they have moved. For the states that count it found none more than 0.03 eV lower.", "With r²SCAN, VASP also relaxed the states that are stable or nearly so in a larger supercell, of 252 atoms whose images lie 14.5 Å apart, and corrected them likewise. That changed their energies by −0.05 eV at +1, −0.01 eV at 0, −0.02 eV at −1, −0.06 eV at −2, −0.04 eV at −3 and −0.01 eV at −4. HSE06 wasn't run in that cell, and its energies at those charges are given the same changes. Any other charge takes the change of the nearest one that was repeated without a trapped carrier. Where its own hole is spread and not trapped, that state takes the change of the one without it.", "As the Fermi level rises through the gap, the defect's charge goes from +2 to +1, then 0, then −1, then −2, then −4. (+2/+1) lies 0.18 eV above the valence-band top and 7.06 eV below the conduction-band bottom. (+1/0) lies 0.70 eV above the valence-band top and 6.55 eV below the conduction-band bottom. (0/−1) lies 2.87 eV above the valence-band top and 4.38 eV below the conduction-band bottom. (−1/−2) lies 3.98 eV above the valence-band top and 3.27 eV below the conduction-band bottom. (−2/−4) lies 5.69 eV above the valence-band top and 1.56 eV below the conduction-band bottom. It takes more than one electron at once, but there the charge −3 lies 0.03 eV higher, so near that a negative U isn't shown.", "Counting from the valence-band top, the study from r²SCAN's energies, in the same gap, has (+1/0) at 1.16 eV; (0/−1) at 2.89 eV; (−1/−2) at 4.03 eV; (−2/−4) at 5.52 eV. That study's energy at a charge of +1 isn't plain r²SCAN's, whose self-interaction tends to spread a carrier. The trapped hole's energy is taken from its orbital, as calculated in the same structure without that carrier.", "At a charge of −1, with one unpaired electron and 67% of the atoms' spin on one Pt, it has 6 O at 2.03 to 2.35 Å, where Hf had 8 O at 2.12 to 2.26 Å (of which 2 O are now 2.83 Å away), and lies 0.4 Å off the site. At a charge of +2, it has 6 O at 1.93 to 2.12 Å, where Hf had 8 O at 2.12 to 2.26 Å (of which 2 O are now 2.55 to 3.05 Å away), and lies 0.5 Å off the site, and one O atom has moved 1.1 Å off its site, and two O have formed a bond of 1.45 Å.", "The defect's own relaxation in HSE06 gained 0.11 eV at +2, 0.06 eV at +1, 0.06 eV at 0, 0.05 eV at −1, 0.03 eV at −2, 0.09 eV at −3 and 0.03 eV at −4. With self-interaction taken out, the study in r²SCAN traps a hole 1.16 eV from the valence-band top, at a charge of +1. Methods can differ by half an eV or more on such a carrier, even on one structure.", "At a charge of −2 the defect can capture a hole from the valence-band top, which frees 3.98 eV. The atoms then move, by 6.0 amu^½ Å in mass-weighted distance, and give 1.18 eV to phonons, so the emission peaks at 2.79 eV. Of that relaxation, 0.36 eV is the correction for the cell's size, mostly for the ions' polarisation beyond it. The motion and its forces are only those within the cell. By the forces that set off that motion, the phonons' mean energy is 62 meV. That makes the band 0.64 eV wide at half its height in the cold, and 0.70 eV at 300 K. The two states' parabolas cross 1.7 eV up, which is the classical barrier to capture without light. Any error in HSE06's gap passes into these energies. Stiff modes rule the phonons' mean energy, and far softer ones the atoms' motion, so that Huang–Rhys factor can't be trusted. This isn't the light of a transition within Pt's own d or f shells, which wasn't calculated. This hybrid's light, as it's calculated here, wasn't checked against measurement.", "At a charge of −4 at least one starting structure didn't settle, or moved atoms too far out for this cell, and is left out. Where Pt has a partly filled d or f shell, its levels are less sure, since its starting structures and spins come from semilocal functionals, and a hybrid too can misplace such a shell. That near the valence-band top, and at so high a charge, (+2/+1) may not lie in the gap at all, given the error of the correction for the cell's size. The search stops at a charge of −4, though the defect may have room for more electrons. So a level may be missing where the Fermi level is high.", "In the study in r²SCAN, the last hole at a charge of +2 is bound hardly more deeply, if at all, than one that traps itself in the perfect crystal, which gains 0.36 eV with its self-interaction avoided. So it may belong or pass to the host, and that charge may not be stable. HSE06 often makes so wide a gap too narrow, by a few tenths of an eV or, in the widest, by over 2 eV, so levels may lie further from one edge or both than is given, and one just inside the true gap may be missed.", "The search can miss holes that are trapped on separate anions, and the hybrid was given a further start for them only where its notes say so, on one choice of atoms. So a state with several holes may lie lower than any here, by some tenths of an eV or more, which would move or add levels on the valence band's side.", "At a charge of +2, some of the holes are in a bond between the host's own O atoms. In HSE06 the lowest such bond that we found in the perfect crystal, calculated likewise, has its own level (+2/0) 0.07 eV below the valence-band top. To move two of the defect's holes into one far away would cost 0.95 eV at +2 (by that bond's energy in the first supercell)."], "on DD-RSH-CAM": ["Our DFT code then relaxed the perfect cell and eight of the defect's structures in DD-RSH-CAM, on the same lattice. The perfect cell's atoms moved by up to 0.01 Å, which gained 0.30 eV, and the defect's structures were given the same moves beforehand. The valence-band top and the gap of 8.89 eV are DD-RSH-CAM's by our DFT code for the crystal's own cell, whose atoms were relaxed likewise, but on a k-mesh and with its symmetry kept. That narrowed the gap by 0.03 eV. DD-RSH-CAM's share of exact exchange falls from 100% at short range to 27% at long range, which is the inverse of the crystal's electronic permittivity, and is half way between at 0.3 Å. Where a band edge is made of d levels whose shell isn't full, DD-RSH-CAM's gap can be far too wide: by 1 to 3 eV in the monoxides from MnO to NiO (Liu et al., 2020, J. Phys.: Condens. Matter 32, 015502). In our tests it is 0.7 eV too wide in TiO₂, whose shell is empty, and in LiCoO₂, whose cobalt has no moment, it is 6.5 eV where HSE06 gives 4.2.", "At each structure's end our DFT code searched for a lower electronic state, with the net spin free. The atoms were held in that search, so it can miss a state that is lower only once they have moved. For the states that count it found none more than 0.03 eV lower.", "With r²SCAN, VASP also relaxed the states that are stable or nearly so in a larger supercell, of 252 atoms whose images lie 14.5 Å apart, and corrected them likewise. That changed their energies by −0.05 eV at +1, −0.01 eV at 0, −0.02 eV at −1, −0.06 eV at −2, −0.04 eV at −3 and −0.01 eV at −4. DD-RSH-CAM wasn't run in that cell, and its energies at those charges are given the same changes. Any other charge takes the change of the nearest one that was repeated without a trapped carrier. Where its own hole is spread and not trapped, that state takes the change of the one without it.", "As the Fermi level rises through the gap, the defect's charge goes from +2 to +1, then 0, then −1, then −2, then −3, then −4. (+2/+1) lies 1.12 eV above the valence-band top and 7.77 eV below the conduction-band bottom. (+1/0) lies 1.91 eV above the valence-band top and 6.98 eV below the conduction-band bottom. (0/−1) lies 3.57 eV above the valence-band top and 5.32 eV below the conduction-band bottom. (−1/−2) lies 4.99 eV above the valence-band top and 3.91 eV below the conduction-band bottom. (−2/−3) lies 6.45 eV above the valence-band top and 2.44 eV below the conduction-band bottom. (−3/−4) lies 7.27 eV above the valence-band top and 1.63 eV below the conduction-band bottom.", "Counting from the valence-band top, the study from r²SCAN's energies, in HSE06's gap of 7.2 eV, has (+1/0) at 1.16 eV; (0/−1) at 2.89 eV; (−1/−2) at 4.03 eV; (−2/−4) at 5.52 eV. That puts (+1/0) 6.08 eV, (0/−1) 4.36 eV, (−1/−2) 3.22 eV and (−2/−4) 1.72 eV below HSE06's conduction-band bottom. That study's energy at a charge of +1 isn't plain r²SCAN's, whose self-interaction tends to spread a carrier. The trapped hole's energy is taken from its orbital, as calculated in the same structure without that carrier.", "At a charge of −1, with one unpaired electron and 70% of the atoms' spin on one Pt, it has 6 O at 2.03 to 2.45 Å, where Hf had 8 O at 2.13 to 2.26 Å (of which 2 O are now 2.84 Å away), and lies 0.4 Å off the site. At a charge of +2, it has 6 O at 1.92 to 2.12 Å, where Hf had 8 O at 2.13 to 2.26 Å (of which 2 O are now 2.55 to 3.07 Å away), and lies 0.5 Å off the site, and one O atom has moved 1.1 Å off its site, and two O have formed a bond of 1.42 Å. At a charge of −2, it has 4 O at 2.11 Å, where Hf had 8 O at 2.13 to 2.26 Å (of which 4 O are now 2.62 Å away).", "The defect's own relaxation in DD-RSH-CAM gained 0.21 eV at +2, 0.13 eV at +1, 0.10 eV at 0, 0.11 eV at −1, 0.03 eV at −2, 0.29 eV at −3 and 0.08 eV at −4. With self-interaction taken out, the study in r²SCAN traps a hole 1.16 eV from the valence-band top, at a charge of +1. Methods can differ by half an eV or more on such a carrier, even on one structure.", "At a charge of −2 the defect can capture a hole from the valence-band top, which frees 4.99 eV. The atoms then move, by 6.5 amu^½ Å in mass-weighted distance, and give 1.33 eV to phonons, so the emission peaks at 3.66 eV. Of that relaxation, 0.36 eV is the correction for the cell's size, mostly for the ions' polarisation beyond it. The motion and its forces are only those within the cell. Any error in DD-RSH-CAM's gap passes into these energies. So this capture's relaxation probably includes a step from one well to another, which one pair of parabolas doesn't describe, and no phonon energy, Huang–Rhys factor, barrier or width is given. This isn't the light of a transition within Pt's own d or f shells, which wasn't calculated. This hybrid's light, as it's calculated here, wasn't checked against measurement.", "At a charge of −4 at least one starting structure didn't settle, or moved atoms too far out for this cell, and is left out. Where Pt has a partly filled d or f shell, its levels are less sure, since its starting structures and spins come from semilocal functionals, and a hybrid too can misplace such a shell. The search stops at a charge of −4, though the defect may have room for more electrons. So a level may be missing where the Fermi level is high.", "In the study in r²SCAN, the last hole at a charge of +2 is bound hardly more deeply, if at all, than one that traps itself in the perfect crystal, which gains 0.36 eV with its self-interaction avoided. So it may belong or pass to the host, and that charge may not be stable.", "The search can miss holes that are trapped on separate anions, and the hybrid was given a further start for them only where its notes say so, on one choice of atoms. So a state with several holes may lie lower than any here, by some tenths of an eV or more, which would move or add levels on the valence band's side.", "At a charge of +2, some of the holes are in a bond between the host's own O atoms. In DD-RSH-CAM the lowest such bond that we found in the perfect crystal, calculated likewise, has its own level (+2/0) 0.98 eV above the valence-band top. To move two of the defect's holes into one far away would cost 1.00 eV at +2 (by that bond's energy in the first supercell)."]}, "run_times": ["HSE06 single point, with a search for lower states, in our DFT code, 2 runs (96 atoms): 658 to 675 s each on 8 vCPUs (AMD EPYC).", "HSE06 relaxation, with a search for lower states, in our DFT code, 10 runs (96 atoms): 410 to 4,985 s each on 8 vCPUs (AMD EPYC, Intel Xeon).", "HSE06 band edges of the host in our DFT code (12 atoms): 18 s on 16 vCPUs (AMD EPYC).", "HSE06 relaxation of the host's own cell in our DFT code (12 atoms): 39 s on 8 vCPUs (AMD EPYC).", "HSE06 band edges of the host in our DFT code (12 atoms): 88 s on 8 vCPUs (Intel Xeon).", "DD-RSH-CAM single point, with a search for lower states, in our DFT code, 2 runs (96 atoms): 839 to 2,202 s each on 8 vCPUs (AMD EPYC, Intel Xeon).", "DD-RSH-CAM relaxation, with a search for lower states, in our DFT code, 10 runs (96 atoms): 620 to 9,398 s each on 8 vCPUs (AMD EPYC, Intel Xeon).", "DD-RSH-CAM band edges of the host in our DFT code (12 atoms): 33 s on 16 vCPUs (AMD EPYC).", "DD-RSH-CAM relaxation of the host's own cell in our DFT code (12 atoms): 637 s on 8 vCPUs (Intel Xeon).", "DD-RSH-CAM band edges of the host in our DFT code (12 atoms): 148 s on 8 vCPUs (Intel Xeon).", "HSE06 single point of a reference in our DFT code, 2 runs (1 to 2 atoms): 17 to 61 s each on 8 vCPUs (AMD EPYC).", "r²SCAN single point, with a search for lower states, in our DFT code, 6 runs (96 atoms): 65 to 206 s each on 8 vCPUs (AMD EPYC, Intel Xeon).", "r²SCAN single point of a reference in our DFT code, 2 runs (1 to 2 atoms): 3 to 6 s each on 8 vCPUs (AMD EPYC).", "G₀W₀ of the host in our DFT code (12 atoms): 16 s on 16 vCPUs (AMD EPYC).", "G₀W₀ of a doped supercell in our DFT code, 3 runs (96 atoms): 96 to 214 s each on 16 vCPUs (Intel Xeon)."]}